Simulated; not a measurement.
{"formula": "Cs2B12Br12", "space_group": "R-3", "property": "band gap", "method": {"name": "HSE06, without phonons or spin–orbit coupling, but for the values that name the coupling", "program": "dft", "known_error": "In our tests on 150 semiconductors to which it gave 1 to 4 eV, HSE06 missed the measured gap by 0.3 eV on average, and was up to about 1 eV too narrow in ionic ones."}, "notes": ["Coordinates of k are in the reciprocal axes of the conventional cell."], "caution": "The crystal's structure or ground state is in some doubt; see the notes after the results.", "values": {"band_gap_eV": 3.88, "gap_type": "indirect", "valence_top_at": "zone-boundary point k = (0, 0, 1.5)", "conduction_bottom_at": "Γ", "least_direct_gap_eV": 3.97, "least_direct_gap_at": "Γ", "band_gap_with_spin_orbit_eV": 3.87}, "structure": {"cell": {"a": 9.692, "c": 22.822}, "sites": [["Cs", "6c", 0, 0, 0.088], ["B", "18f", 0.0283, 0.1178, 0.5591], ["B", "18f", 0.0456, 0.1895, 0.4858], ["Br", "18f", 0.0245, 0.7635, 0.2018], ["Br", "18f", 0.0556, 0.2505, 0.6275]], "relaxed_in": "r²SCAN+rVV10", "starting_structure": "a calculated one from the Materials Cloud three-dimensional crystals database, as copied in the data set Massive Atomic Diversity"}, "ground_state": {"method": "r²SCAN+rVV10", "program": "dft", "energy_above_hull_meV_per_atom": 13, "band_gap_eV": 3.15, "magnetic_order": "none"}, "notes_on_the_results": {"notes": ["The gap with spin–orbit coupling is HSE06's, less the 0.01 eV that the coupling takes from the gap in r²SCAN on this structure.", "The remaining notes are on the crystal's structure and ground state.", "The crystal lies 13 meV per atom above another structure of this formula, one from the Materials Project in space group R-3 too but with its atoms arranged differently."]}, "run_times": {"this_property": ["HSE06 single point (26 atoms, 2×2×2 k-mesh): 14 s on 16 vCPUs (AMD EPYC).", "r²SCAN single point (26 atoms, 16 k-points): 13 s on 4 vCPUs (AMD EPYC).", "r²SCAN single point (26 atoms, 4×4×4 k-mesh): 7 s on 16 vCPUs (AMD EPYC).", "r²SCAN single point with band energies (26 atoms, 16 k-points, bands at 38 k-points): 10 s on 16 vCPUs (AMD EPYC).", "r²SCAN single point with band energies (26 atoms, 16 k-points, bands at 6 k-points): 13 s on 4 vCPUs (AMD EPYC).", "r²SCAN+SOC single point with band energies (26 atoms, 16 k-points, with a search for the band edges over many further k-points): 14 s on 16 vCPUs (AMD EPYC).", "Together these used 14 vCPU-minutes.", "Of these, the runs added for a study of the band edges with spin–orbit coupling (methods run: r²SCAN, r²SCAN+SOC) used 10 vCPU-minutes.", "A calculation may also rest on runs that weren't added for it."]}}